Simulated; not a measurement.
{"formula": "NbPd5As", "space_group": "P4/mmm", "property": "plasma frequency and Fermi velocity", "method": {"name": "r²SCAN", "program": "The DFT code and BoltzTraP2 26.3.1", "known_error": "In our tests on 28 metals, its plasma frequencies missed the measured ones by 13% in the median and were mostly too high, most of all in the magnets Fe and FeSn, at 1.7 and 2.6 times the measured."}, "notes": ["BoltzTraP2 interpolated the bands from 192 irreducible k-points. The sums over the Fermi surface are at 300 K, without spin–orbit coupling. The plasma frequency is Drude's, unscreened. All electrons are taken to have one mean free path λ, which isn't calculated. Correlations that make electrons heavier are left out.", "These are the figures of the magnetic order that is given, and can change much with that order."], "caution": "The crystal's structure or ground state is in some doubt; see the notes after the results.", "structure": {"cell": {"a": 3.973, "c": 7.091}, "sites": [["Nb", "1a", 0, 0, 0], ["Pd", "1c", 0.5, 0.5, 0], ["Pd", "4i", 0, 0.5, 0.2761], ["As", "1d", 0.5, 0.5, 0.5]], "relaxed_in": "r²SCAN", "starting_structure": "a calculated one from the Alexandria database"}, "values": {"plasma_frequency_eV": 2.68, "rms_fermi_velocity_1e5_m_per_s": 2.59, "resistivity_times_mean_free_path_1e-16_ohm_m2": 19.4, "lowest_plasma_frequency_eV": 2.09, "highest_plasma_frequency_eV": 2.93, "resistivity_times_mean_free_path_along_best_axis_1e-16_ohm_m2": 15.7, "resistivity_times_mean_free_path_along_worst_axis_1e-16_ohm_m2": 36.1, "spin_polarisation_of_current_percent": 12}, "ground_state": {"method": "r²SCAN", "program": "dft", "energy_above_hull_meV_per_atom": 55, "magnetic_order": "ferromagnetic", "kind_of_order_is_decided_in_this_method": false}, "notes_on_the_results": {"notes": ["The plasma frequency is 2.93 eV in the ab plane and 2.09 along c, with a root mean square of 2.68.", "The resistivity times λ is 15.7 × 10⁻¹⁶ Ω m² in the ab plane and 36.1 along c, with a harmonic mean of 19.4.", "The mean plasma frequency is 2.01 eV for the majority spin and 1.78 eV for the minority spin, which add in squares. In these sums the two spins have 0.47 and 0.19 states per eV and atom, with root-mean-square velocities of 2.30 and 3.19 × 10⁵ m/s. With one relaxation time, the current's spin polarisation is 12%, in favour of the majority spin.", "The remaining notes are on the crystal's structure and ground state.", "The magnetic order is undecided, since the lowest states are too close to rank with confidence. DFT often gives a metal weak moments that the real one lacks, so this one's may not be real."]}, "run_times": {"this_property": ["r²SCAN single point with band energies, 3 runs (7 atoms, 784 k-points, spin-polarised): from 12 s (bands at 75 k-points) to 22 s (bands at 320 k-points) on 16 vCPUs (AMD EPYC), summing to 46 s.", "BoltzTraP2, band interpolation and Boltzmann transport, 2 runs (7 atoms, 11 bands): 4 s (75 irreducible k-points) and 5 s (192 irreducible k-points) on 4 vCPUs (Intel Xeon).", "Together these used 13 vCPU-minutes."]}}